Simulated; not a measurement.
{"formula": "Sc2Zr3Sb3", "space_group": "P6_3/mcm", "property": "electric field gradients and quadrupole couplings", "method": {"name": "r²SCAN", "program": "dft", "known_error": "In our tests on 74 crystals, none a known magnet or with a U, 83 quadrupole couplings lay typically 10% from the measured ones, but small ones can be far off, and in four salts with nearly degenerate d orbitals Fe's Mössbauer splittings were mostly 1.6 to 3 times too large."}, "notes": ["The gradients are for atoms at rest. Vzz is the tensor's principal value of largest size. A coupling is the size of eQVzz/h, for the isotope's tabulated quadrupole moment Q (Stone, IAEA, INDC(NDS)-0833, 2021).", "Spin–orbit coupling is left out, which can move the gradients at and beside Sb. In our tests it moved some heavy elements' by next to nothing, and Bi's in Bi₂Se₃ by over half.", "The gradients are those of the magnetic state, whose order, uneven filling of the orbitals or slight distortion can give a site a gradient or an asymmetry that the structure's symmetry forbids. Where it makes a site's atoms differ, the largest is given. An NQR line leaves out the hyperfine field of that order, which would split it.", "The remaining notes are on the crystal's structure and ground state.", "r²SCAN can give a metal moments that are too large, or that the real one lacks, and can choose the wrong order."], "caution": "Some of these results are doubtful; see the notes after them.", "values": {"sites": {"Sc": {"Vzz_1e21_V_per_m2": 0.16, "asymmetry": 0.0, "isotope": "45Sc", "quadrupole_coupling_size_MHz": 0.846, "highest_NQR_line_MHz": 0.181}, "Zr": {"Vzz_1e21_V_per_m2": -4.03, "asymmetry": 0.02, "isotope": "91Zr", "quadrupole_coupling_size_MHz": 17.2, "highest_NQR_line_MHz": 5.15}, "Sb": {"Vzz_1e21_V_per_m2": 10.7, "asymmetry": 0.73, "Vzz_axis": "along c", "isotope": "121Sb", "quadrupole_coupling_size_MHz": 140, "highest_NQR_line_MHz": 38.8}}}, "structure": {"cell": {"a": 8.449, "c": 5.776}, "sites": [["Sc", "4d", "1/3", "2/3", 0], ["Zr", "6g", 0.2461, 0, 0.25], ["Sb", "6g", 0.6087, 0, 0.25]], "relaxed_in": "r²SCAN", "starting_structure": "a calculated one from the Alexandria database"}, "ground_state": {"method": "r²SCAN", "program": "dft", "energy_above_hull_meV_per_atom": 77, "magnetic_order": "antiferromagnetic", "kind_of_order_is_decided_in_this_method": false}, "notes_on_the_results": {"notes": ["By Löwdin's projections, Sb's p orbital along the axis of Vzz holds 1.22 electrons, and the two across it 1.29 each on average. These counts move charge from anions to cations, so they compare only between sites with like neighbours, and to about 0.03 electron. In our tests an imbalance of under 0.2 electron followed the gradient poorly.", "At Sc and Zr, a coarser mesh of k-points may change the gradient by up to a quarter, or by 0.04 × 10²¹ V/m² where it is small.", "The remaining notes are on the crystal's structure and ground state.", "The magnetic order is undecided, since the lowest states are too close to rank with confidence."]}, "run_times": {"this_property": ["r²SCAN single point with electric field gradients, 2 runs (16 atoms, spin-polarised): 31 s (324 k-points) and 2.1 min (704 k-points) on 16 vCPUs.", "r²SCAN single point (16 atoms, 324 k-points, spin-polarised): 50 s on 16 vCPUs (AMD EPYC).", "Together these used 55 vCPU-minutes."]}}